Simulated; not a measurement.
{"material": "amorphous Ge₃₉Se₅₃S₈", "nominal_atomic_percent": {"Ge": 39.0, "S": 8.0, "Se": 53.0}, "how_its_cells_were_made": "A learned potential (a NEP) cooled 6 melts of about 100 atoms (starting temperature 1200 K) at 0.7 K/ps, under 0.3 GPa, and another, PET-MAD, annealed them. VASP, in r²SCAN+rVV10 without spin, then relaxed each glass's atoms and volume at 0 K. The melts were cooled under a load, which was chosen to bring six trial glasses near their measured densities. So fast a quench leaves more disorder than a real glass has, and the composition may really crystallise or unmix.", "cell": "Number 4 of 6. One cell's values scatter about the glass's.", "atoms_in_the_cell": {"Ge": 39, "S": 8, "Se": 53}, "structure": {"method": "A learned potential's quench, last relaxed in r²SCAN+rVV10 by our DFT code.", "cubic_cell_side_angstrom": 14.071, "positions_angstrom": {"Ge": [[3.09, 6.07, 2.23], [7.01, 9.76, 12.49], [9.36, 2.71, 12.84], [3.62, 3.65, 0.18], [0.96, 8.17, 0.35], [4.55, 1.76, 1.67], [3.34, 0.45, 12.5], [0.48, 10.26, 3.27], [7.49, 6.26, 11.39], [6.94, 12.1, 4.16], [7.9, 8.91, 4.79], [13.44, 9.9, 6.75], [1.39, 4.92, 7.93], [3.49, 2.07, 7.28], [11.61, 1.85, 9.93], [4.73, 0.62, 4.0], [5.43, 13.08, 7.76], [3.52, 12.06, 4.0], [9.89, 10.07, 10.83], [12.81, 9.07, 11.9], [11.76, 2.74, 2.07], [13.72, 7.88, 8.13], [6.24, 13.28, 0.05], [5.31, 6.31, 4.34], [1.33, 3.01, 3.97], [8.72, 14.01, 6.53], [6.82, 2.87, 12.47], [4.52, 4.8, 9.68], [12.05, 1.52, 5.48], [9.83, 7.69, 13.7], [9.82, 3.83, 7.65], [10.51, 7.72, 6.84], [12.51, 0.8, 13.21], [9.89, 4.02, 1.03], [1.48, 6.47, 11.13], [4.51, 11.99, 11.23], [13.42, 13.55, 2.45], [11.53, 12.11, 9.1], [8.73, 5.51, 4.28]], "S": [[8.79, 10.88, 4.18], [3.13, 7.75, 0.76], [12.77, 11.63, 3.44], [0.18, 6.26, 6.64], [4.09, 2.61, 9.4], [10.65, 3.48, 11.11], [11.87, 11.47, 11.22], [8.38, 3.93, 2.76]], "Se": [[13.26, 2.77, 0.23], [5.36, 5.34, 2.18], [9.15, 7.6, 3.29], [6.71, 8.35, 10.59], [3.76, 5.94, 11.66], [12.21, 3.18, 8.02], [5.6, 0.04, 11.63], [3.57, 5.87, 7.8], [12.86, 3.6, 4.06], [0.79, 10.03, 13.05], [5.79, 11.4, 6.13], [0.41, 4.68, 10.07], [10.99, 6.13, 1.1], [9.84, 6.45, 11.67], [7.66, 8.48, 0.34], [1.19, 0.54, 3.53], [11.27, 0.52, 2.93], [2.13, 11.23, 2.01], [7.31, 0.32, 4.1], [3.18, 13.82, 7.56], [8.24, 8.3, 7.07], [0.05, 6.4, 13.05], [10.17, 0.49, 13.3], [1.18, 2.7, 7.09], [13.44, 12.11, 7.68], [1.28, 8.44, 9.75], [13.49, 0.91, 11.02], [11.67, 9.16, 5.34], [2.31, 2.49, 12.51], [6.88, 5.2, 5.74], [9.74, 10.87, 8.39], [2.94, 6.45, 4.57], [11.29, 9.49, 13.86], [11.54, 7.37, 8.95], [9.59, 2.21, 5.73], [8.26, 11.64, 11.96], [2.28, 12.8, 11.27], [6.84, 1.74, 0.72], [6.76, 5.2, 13.35], [4.55, 2.71, 5.28], [1.35, 9.94, 5.48], [13.84, 8.12, 2.43], [1.59, 4.35, 1.58], [3.76, 13.71, 0.64], [13.61, 13.03, 0.13], [5.3, 11.14, 9.22], [6.92, 4.83, 9.54], [4.78, 10.49, 13.04], [10.65, 5.47, 5.8], [10.23, 0.07, 9.2], [6.91, 0.8, 8.01], [5.45, 11.5, 2.48], [5.58, 8.65, 4.43]]}}, "density": {"method": "The volume that VASP's r²SCAN+rVV10 gave after the learned potential's quench.", "known_error": "It was about 4% under the measured density in 32 chalcogenide glasses and films.", "g_per_cm3": 4.34}, "thermal_conductivity": {"method": "Calculated by the harmonic theory of Allen and Feldman, in r²SCAN+rVV10 without spin, by our plane-wave PAW DFT code. That relaxed the cell's atoms again at its volume, to 0.003 eV/Å, and found its force constants by perturbation theory, at 300 eV and Γ. They were interpolated to 4×4×4 wavevectors, with the long-ranged forces of the Born charges. A mode's diffusivity sums its couplings to the others by the heat flux, and we gave that sum's delta function a Gaussian's standard deviation of 0.44 meV, which is four spacings of the lower half of the modes. The modes have Bose–Einstein statistics, and the structure is frozen at every temperature. Anharmonicity, the long free paths of sound waves, any electrons' heat and a film's interfaces are left out.", "known_error": "It usually reads low, and it failed its check on changes. For about 35 chalcogenide glasses and films at room temperature, it gave a median of about 0.75 of the measured value, and 0.6 to 1.15 for eight in ten. Most bulk selenides read about 0.7, as did Ge₂Sb₂Te₅, the best-measured film, while one laboratory's films and two Te-rich glasses mostly read high. It followed the changes among bulk Ge–Ga–Se glasses, but among like tellurides it did worse than assuming none. Other temperatures are unchecked, and many such glasses soften or crystallise below 600 K.", "at_300_k_w_per_m_k": 0.193, "along_x_y_and_z_at_300_k_w_per_m_k": [0.177, 0.196, 0.204], "by_temperature_w_per_m_k": {"100 K": 0.169, "150 K": 0.182, "200 K": 0.188, "250 K": 0.191, "300 K": 0.193, "400 K": 0.194, "500 K": 0.195, "600 K": 0.196}}, "dielectric_response": {"method": "Perturbation theory in r²SCAN+rVV10 by our DFT code, on one shifted k-point, with the ions' part from the harmonic modes at Γ. One soft mode can dominate that part in a cell.", "known_error": "These weren't checked against measurements, and defect levels in a quenched cell's gap can inflate them. In 99 chalcogenide cells the electronic constant was a median 6% above that of a method in VASP, and the static one 9%.", "electronic_dielectric_constant": 7.61, "static_dielectric_constant": 14.0, "mean_born_charges_e": {"Ge": 2.34, "S": -1.79, "Se": -1.45}}, "run_times": ["r²SCAN+rVV10 relaxation, perturbation theory with a field and Allen–Feldman sums in our DFT code (100 atoms): 1,139 s on 16 vCPUs (AMD EPYC)."]}